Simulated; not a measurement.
{"formula": "CuGa5", "space_group": "P2_1/m", "property": "relaxed structure and formation energy", "method": {"name": "r²SCAN", "program": "dft", "known_error": "On alloys and other crystals with few anions or none in our tests, it missed measured formation enthalpies by 0.05 eV per atom and volumes by 1.5% on average. Its competing phases and elements may have used any of our builds. Put on one zero, their energies agreed within 0.13 meV per atom in nine of ten, but about one magnetic run in fifty ended in another state."}, "notes": ["The hull is built from a list of measured and predicted phases of these elements, in the same method. Most of those were relaxed by a learned potential and then loosely by DFT, which in a few left the potential's cell as it was.", "In our tests the cohesive energies of 22 transition metals missed by 0.4 eV per atom on average, and a compound carries its elements' errors in proportion.", "The states at the Fermi level are averaged over about 0.1 eV.", "A label such as Ga1 counts that element's sites, in the structure's order.", "The formation energy is relative to fcc Cu and α-Ga."], "values": {"formation_energy_eV_per_atom": 0.022, "energy_above_hull_meV_per_atom": 71, "cohesive_energy_eV_per_atom": 2.99, "band_gap_eV": 0.0, "states_at_fermi_level_per_eV_per_atom": 0.3, "unenhanced_sommerfeld_coefficient_mJ_per_K2_per_mol_of_atoms": 0.71, "density_g_per_cm3": 6.57, "volume_Å3_per_atom": 17.38, "magnetic_order": "none", "dimensions_of_bonding": 3, "is_polar": false, "nearest_neighbours_Å": {"Cu–Ga": 2.46, "Ga–Ga": 2.54}, "neighbours": {"Cu": "9 Ga at 2.46 to 2.66 Å", "Ga1": "3 Cu (1 at 2.46, 1 at 2.64 and 1 at 2.66 Å) and 10 Ga (2 at 2.82, 4 at 3.04 and 4 at 3.14 Å)", "Ga2": "1 Cu at 2.52 Å and 8 Ga at 2.54 to 3.04 Å", "Ga3": "8 Ga at 2.54 to 3.14 Å and 2 Cu at 2.59 Å"}, "shortest_distances_of_other_pairs_Å": {"Cu–Cu": 3.97}, "lowest_mixture_of_other_formulas": [{"formula": "CuGa2", "space_group": "Fm-3m", "share_of_atoms": 0.5, "formation_energy_eV_per_atom": -0.099, "structure_is_by_analogy": true}, {"formula": "Ga", "share_of_atoms": 0.5}], "energy_above_that_mixture_meV_per_atom": 71}, "structure": {"cell": {"a": 3.967, "b": 12.48, "c": 4.654, "beta": 115.19}, "sites": [["Cu", "2e", 0.1413, 0.25, 0.287], ["Ga", "2e", 0.8517, 0.25, 0.7039], ["Ga", "4f", 0.2819, 0.0713, 0.5661], ["Ga", "4f", 0.428, 0.625, 0.8524]], "relaxed_in": "r²SCAN", "before_relaxation": {"source": "a calculated one from the Alexandria database", "space_group": "P2_1/m", "cell": {"a": 3.971, "b": 12.689, "c": 4.762, "beta": 114.09}, "sites": [["Cu", "2e", 0.1354, 0.25, 0.3004], ["Ga", "2e", 0.8489, 0.25, 0.7193], ["Ga", "4f", 0.2801, 0.0712, 0.5709], ["Ga", "4f", 0.4396, 0.6268, 0.855]]}}, "notes_on_the_results": {"notes": ["DFT reaches this structure both by itself and after a learned potential has taken the relaxation's first steps. No distortion of lower symmetry was looked for, except any that an order of spins or orbitals brings, so the crystal may be unstable against one.", "The crystal's structure is within 0.1 Å of space group Cmcm.", "The CuGa₂ in the mixture lies 21 meV per atom below a measured form, which is in space group P4/mmm (COD 1524302).", "Another structure of this formula, one from Alexandria in space group I4/mcm, lies 2 meV per atom above the crystal, which counts as a tie, and its volume is about 4% smaller.", "No moments survive from a start with parallel spins."]}, "run_times": {"relaxation_and_ground_state": ["The learned potential PET-MAD, first guess at the structure, which DFT may not use (12 atoms): 14 s on 4 vCPUs (AMD EPYC).", "r²SCAN single point, 4 runs (12 atoms): from 20 s (160 k-points, light settings) to 36 s (40 k-points, spin-polarised) on 4 vCPUs (Intel Xeon), summing to 1.9 min.", "r²SCAN single point, 2 runs (12 atoms, 160 k-points, spin-polarised, light settings): 10 to 22 s each on 16 vCPUs (Intel Xeon).", "r²SCAN relaxation, 5 runs (12 atoms): from 27 s (84 k-points, 5 steps) to 68 s (462 k-points, 7 steps) on 16 vCPUs (Intel Xeon), summing to 3.8 min.", "r²SCAN single point with band energies (12 atoms, 270 k-points, bands at 342 k-points): 13 s on 16 vCPUs (AMD EPYC).", "Together these used 82 vCPU-minutes."]}}